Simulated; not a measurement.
{"formula": "NiPd4AlAs", "space_group": "P4/mmm", "property": "plasma frequency and Fermi velocity", "method": {"name": "r²SCAN", "program": "The DFT code and BoltzTraP2 26.3.1", "known_error": "In our tests on 28 metals, its plasma frequencies missed the measured ones by 13% in the median and were mostly too high, most of all in the magnets Fe and FeSn, at 1.7 and 2.6 times the measured."}, "notes": ["BoltzTraP2 interpolated the bands from 480 irreducible k-points. The sums over the Fermi surface are at 300 K, without spin–orbit coupling. The plasma frequency is Drude's, unscreened. All electrons are taken to have one mean free path λ, which isn't calculated. Correlations that make electrons heavier are left out."], "structure": {"cell": {"a": 3.934, "c": 6.65}, "sites": [["Ni", "1a", 0, 0, 0], ["Pd", "4i", 0, 0.5, 0.2618], ["Al", "1c", 0.5, 0.5, 0], ["As", "1b", 0, 0, 0.5]], "relaxed_in": "r²SCAN", "starting_structure": "a calculated one from the Open Quantum Materials Database"}, "values": {"plasma_frequency_eV": 3.1, "rms_fermi_velocity_1e5_m_per_s": 5.7, "resistivity_times_mean_free_path_1e-16_ohm_m2": 31.9, "lowest_plasma_frequency_eV": 2.9, "highest_plasma_frequency_eV": 3.45, "resistivity_times_mean_free_path_along_best_axis_1e-16_ohm_m2": 27.2, "resistivity_times_mean_free_path_along_worst_axis_1e-16_ohm_m2": 35.0}, "ground_state": {"method": "r²SCAN", "program": "dft", "energy_above_hull_meV_per_atom": 35, "magnetic_order": "none"}, "notes_on_the_results": {"notes": ["The plasma frequency is 2.90 eV in the ab plane and 3.45 along c, with a root mean square of 3.10. On their own k-mesh, these sums have 0.17 states per eV and atom at the Fermi level.", "The resistivity times λ is 35.0 × 10⁻¹⁶ Ω m² in the ab plane and 27.2 along c, with a harmonic mean of 31.9."]}, "run_times": {"this_property": ["r²SCAN single point with band energies, 2 runs (7 atoms, 392 k-points): 12 s (bands at 84 k-points) and 15 s (bands at 192 k-points) on 4 vCPUs (AMD EPYC).", "r²SCAN single point with band energies, 3 runs (7 atoms, 392 k-points): from 8 s to 9 s (both of those: bands at 320 k-points) on 16 vCPUs (AMD EPYC), summing to 25 s.", "BoltzTraP2, band interpolation and Boltzmann transport, 3 runs (7 atoms, 6 bands): from 5 s (84 irreducible k-points) to 8 s (480 irreducible k-points) on 4 vCPUs (AMD EPYC), summing to 19 s.", "Together these used 9.7 vCPU-minutes."]}}